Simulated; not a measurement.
{"formula": "AgBiMo2O8", "space_group": "I-4m2", "property": "elastic stiffness", "method": {"name": "r²SCAN, from the stresses under small strains with the atoms relaxed, at 0 K", "program": "dft", "known_error": "In our tests of r²SCAN on semiconductors and insulators without moments, the bulk modulus was typically 6% from the measured one (167 crystals), and the shear modulus 4%, mostly too high (57)."}, "notes": ["The values leave out spin–orbit coupling.", "The remaining notes are on the crystal's structure and ground state.", "r²SCAN puts Cu's and Ag's filled d levels too high, so such a compound's gap is typically 0.8 to 1.5 eV too narrow, and can close.", "With spin–orbit coupling a gap in r²SCAN is usually too narrow, so it needn't be nearer the real one than the gap without."], "caution": "Some of these results are doubtful; see the notes after them.", "structure": {"cell": {"a": 7.449, "c": 6.644}, "sites": [["Ag", "2a", 0, 0, 0], ["Bi", "2c", 0, 0.5, 0.25], ["Mo", "2b", 0, 0, 0.5], ["Mo", "2d", 0, 0.5, 0.75], ["O", "8i", 0.1946, 0, 0.6519], ["O", "8i", 0.3165, 0, 0.0795]], "relaxed_in": "r²SCAN", "starting_structure": "a calculated one from the Alexandria database"}, "values": {"bulk_modulus_GPa": null, "shear_modulus_GPa": null, "young_modulus_GPa": null, "poisson_ratio": null, "elastically_stable": null, "elastic_constants_GPa": null, "density_g_per_cm3": 5.74}, "ground_state": {"method": "r²SCAN", "program": "dft", "energy_above_hull_meV_per_atom": 61, "magnetic_order": "none"}, "notes_on_the_results": {"notes": ["Two cells with opposite strains lie on average 0.04 meV per atom lower than they would if their stress were linear in the strain, so the stresses give no reliable elastic constants. That happens where the structure is a shallow saddle at 0 K, so that a small strain of either sign tips its atoms off their places.", "A linear fit to the stresses all the same gives, in GPa, C₁₁ = 136, C₁₂ = 44.0, C₁₃ = 67.6, C₃₃ = 171, C₄₄ = 11.5, C₆₆ = 7.0 (atoms relaxed under strains of about 1%, x along a and y in the plane of a and b). Hill's mean of those gives a bulk modulus of 87.6 GPa and a shear modulus of 18.7 GPa. These numbers may be far off, and don't count as results.", "The remaining notes are on the crystal's structure and ground state.", "The crystal lies 61 meV per atom above another structure of this formula, one from OQMD in space group I-4."]}, "run_times": {"this_property": ["r²SCAN relaxation in a fixed cell for the elastic constants, 4 runs (12 atoms, 5×5×5 k-mesh): from 12 s (3 steps) to 36 s (10 steps) on 16 vCPUs, summing to 87 s.", "r²SCAN relaxation in a fixed cell for the elastic constants (12 atoms, 5×5×5 k-mesh, 1 step): 8 s on 4 vCPUs (AMD EPYC).", "Together these used 24 vCPU-minutes."]}}